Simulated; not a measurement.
{"step": "Ru(C6H6)* → Ru* + C6H6*", "abbreviations": {"C6H6": "benzene, C6H6"}, "face": "CsCl-type RuSi(110)", "about": "Part of a network of reactions for the thermal atomic layer deposition of RuSi on itself. The slab was cut from the crystal at rev-vdW-DF2's lattice (a = 2.931 Å), and is 6.3 Å thick, with its lowest 50% of atoms held and Ru and Si outermost. In rev-vdW-DF2 it had the lowest surface energy of 8 endings of 5 low-index faces that aren't polar, each in its smallest cell, at chemical potentials midway between those of the film's equilibria with its two neighbouring solids. In rev-vdW-DF2's tests of this slab with Cl, CO and an adatom, a finer k-mesh than the energies' moved an energy of adsorption by up to 0.03 eV (1.5%), a wider cell (where the site was the same) by 0.02 eV (1.1%), and more held layers by 0.04 eV (2.2%), where the percentages are of those energies' mean size. The film is taken to be this form of the crystal, though it may grow in another, or be amorphous.", "method": "Plane-wave PAW DFT in our DFT code. rev-vdW-DF2 made the structures and vibrations, from starts that learned potentials proposed, and r²SCAN+rVV10, optB88-vdW and RPBE are single points on those structures. optB88-vdW is close kin to rev-vdW-DF2, so their agreement shows little, and RPBE has no dispersion, so it binds large fragments too weakly. A star marks what is adsorbed. Each fragment is alone in its cell on a clean face, where a film that grows is crowded and rough. Energies are electronic, with no zero-point energy unless they say so. The slab is Ru32Si32, with its lowest 32 atoms held, in a cell of 0.97 nm² by 25 Å, with a dipole correction. Its k-mesh is 2×2 shifted for structures and 3×3 for energies, which are extrapolated from a Gaussian smearing of 0.2 eV. Each energy had a search for lower electronic states. rev-vdW-DF2's also tested for a magnet, and the other methods have spin only where it found one. Wavenumbers are with the slab held still, so by the reduced mass the stretch of a bond to one of its atoms is too low, by up to about half where that atom is much the lighter. Reactants and products are each at their lowest found, and apart, from runs that aren't among those timed here. Atoms count as bonded within 1.22 times the sum of their covalent radii plus 0.1 Å, and hollows of different stacking aren't told apart.", "search": "The learned potential PET-MAD began 64 scans, and refined the lowest, which it also tried at 24 other places. Another learned potential climbed from 32 copies of the lowest tops. DFT tried 4 of the lowest paths, and a lower one may exist. Moves between sites and conformers are taken to be faster than the step. One calculator jumped between all these structures, which is the likely cause of any warning on its trajectory's energy.", "known_errors": ["Against 15 barriers of small molecules on Ru, Rh, Ir and NiAl, derived from measurements (three are those of functionals that match molecular beams, one of them RPBE), the mean absolute error was 0.41 eV (46% of the mean size) in rev-vdW-DF2, 0.50 (55%) in r²SCAN+rVV10, 0.35 (39%) in optB88-vdW and 0.16 (18%) in RPBE. On average rev-vdW-DF2 put the 7 from the gas 0.56 eV (77%) too low, the 5 splittings on the surface 0.29 eV (31%) too low and the 3 recombinations 0.28 eV (22%) too high. In rev-vdW-DF2, 29 differences between them of over 0.2 eV (0.87 on average) were 58% off, and 86% had the right sign. So rev-vdW-DF2 missed our pass mark (0.2 eV and 25%, with differences under 50% off and 85% right in sign). RPBE met it. Trends between faces are barely tested. No measured case had a halogen, a precursor or a large ligand, or was on Mo or a silicide.", "In all 26 whole reactions that were checked against tabulated enthalpies (of metal halides, carbonyls and RuO₄), all four methods put the way from the gaseous precursor to the film too far uphill, by a mean 1.6 to 1.9 eV a molecule (47% to 57% of the mean size). Their spread doesn't show this error, and how it's shared among the steps is unknown.", "A random 162 steps were searched again on PET-MAD alone, about three times as hard and from another seed. In rev-vdW-DF2 its top was over 0.1 eV lower (about 14% of a typical barrier) in 24, and that much higher in 11. Only 10 of the lower ones were converged saddles that lead to the products, and those were at most 0.5 eV lower.", "As a test of the program alone, VASP made r²SCAN+rVV10 single points on the same structures for 1099 steps of smaller fragments without spin. Its barriers differed from our DFT code's by a mean 0.004 eV (0.6% of their mean size), and by at most 0.03."], "outcome": "On the lowest proposed path DFT couldn't converge this step's saddle, so the barrier is only an estimate, which may be too high or too low. The top is no stationary point: DFT relaxed it with its reacting coordinates held where PET-MAD's path was highest, and with springs on any other bond within the adsorbate that was about to part. ", "reaction_energy_eV": {"rev-vdW-DF2": 1.65, "r²SCAN+rVV10": 1.66, "optB88-vdW": 1.63, "RPBE": 2.06, "range": "0.43 eV, 25% of their mean size (0.03 eV without RPBE)", "signs": "agree"}, "in_rev-vdW-DF2": {"apart": {"Ru(C6H6)*": "Ru to 2 Ru and 2 Si", "Ru*": "Ru to 2 Ru and 2 Si", "C6H6*": "C to 1 Ru (×4)"}, "at_the_top": {"bonds_to_the_slab_Å": {"Ru1–Si(s)": [2.25, 2.28], "Ru1–Ru(s)": [2.61, 2.71]}, "own_bonds_Å": {"C2–C4": 1.4, "C4–C6": 1.4, "C6–C8": 1.4, "C8–C10": 1.4, "C2–C12": 1.4, "C10–C12": 1.4}, "bader_charge_e": -0.66, "bader_charges_e": {"Ru1": -0.67, "C2": -0.02, "C4": -0.02, "C6": -0.02, "C8": -0.01, "C10": -0.04, "C12": -0.04}, "work_function_eV": {"clean": 5.14, "with_it": 4.36}, "d_band_centre_of_the_bonded_atoms_when_clean_eV": -1.33, "moment_of_the_cell_μB": 0.83, "largest_move_of_a_slab_atom_Å": 0.29, "wavenumbers_cm-1": "18 40 54 72 76 100 121 161 193 394 399 596 598 677 691 826 832 932 948 976 983 996 1021 1031 1127 1156 1163 1329 1338 1451 1461 1565 1570 2900 3073 3080 3085 3091 3096", "structure_Å": "Ru1 0.00 0.00 1.50; C2 -4.44 -2.32 3.04; H3 -5.51 -2.16 2.91; C4 -3.95 -3.61 3.27; H5 -4.64 -4.46 3.30; C6 -2.58 -3.81 3.44; H7 -2.19 -4.82 3.59; C8 -1.70 -2.73 3.41; H9 -0.63 -2.89 3.55; C10 -2.19 -1.44 3.19; H11 -1.52 -0.57 3.24; C12 -3.56 -1.23 2.99; H13 -3.95 -0.22 2.85; Si(s) 1.11 1.41 0.10; Si(s) -0.84 -1.38 -0.07; Ru(s) 1.81 -1.21 -0.11; Ru(s) -1.63 1.24 -0.11"}}, "notes": ["In RPBE the top lies below the reactants or the products, so the barrier is only the rise to the higher of those."], "run_times": ["a search for a fragment's poses with the learned potential PET-MAD (77 atoms): 521 s on 16 vCPUs (AMD EPYC).", "a search for a step's saddles with the learned potential PET-MAD (77 atoms): 2,484 s on 16 vCPUs (AMD EPYC).", "rev-vdW-DF2 search for a saddle and its ends in our DFT code, with the learned potential PET-MAD choosing the steps (77 atoms): 3,973 s on 16 vCPUs (Intel Xeon).", "rev-vdW-DF2 relaxation of a slab in our DFT code (64 atoms): 22 s on 16 vCPUs (AMD EPYC).", "rev-vdW-DF2 single point on a slab in our DFT code, with a search for lower electronic states, 3 runs (64 to 77 atoms): 13 to 339 s each on 16 vCPUs (AMD EPYC, Intel Xeon).", "r²SCAN+rVV10 single point on a slab in our DFT code, with a search for lower electronic states, 2 runs (64 to 77 atoms): 79 to 933 s each on 16 vCPUs (AMD EPYC, Intel Xeon).", "optB88-vdW single point on a slab in our DFT code, with a search for lower electronic states, 2 runs (64 to 77 atoms): 22 to 807 s each on 16 vCPUs (AMD EPYC, Intel Xeon).", "RPBE single point on a slab in our DFT code, with a search for lower electronic states, 2 runs (64 to 77 atoms): 19 to 122 s each on 16 vCPUs (AMD EPYC).", "searches for saddles and their ends with a learned potential, and not DFT (77 atoms): 7 s on one shared H100.", "rev-vdW-DF2 force constants of an adsorbate by finite differences in our DFT code, 3 runs (77 atoms): 374 to 799 s each on 16 vCPUs (AMD EPYC, Intel Xeon)."]}